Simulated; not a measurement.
{"material": "amorphous Zr₀.₉Be₀.₁O₁.₉ on GaN", "family": "amorphous insulators on GaN and silicon carbide", "design": {"channel": "GaN", "host": "Zr", "guest": "Be", "share": 0.1, "nitrogen": 0}, "what": "one periodic stack of amorphous Zr₀.₉Be₀.₁O₁.₉ and GaN(0001), with two interfaces", "formula": "Be4Ga120Zr33H18N120O79", "method": "Quenched from the melt with the learned potential PET-MAD, and partly relaxed in r²SCAN with the channel's inner planes held. The barriers use this stack's line-up, HSE06 edges for the channel, and dielectric-dependent PBE0 edges for the vibrating glass. The channel is two mirrored halves, whose backs are capped with hydrogen and face each other across a gap.", "check_against_measurements": {"summary": "Barriers for holes were compared with 18 photoemission values from three groups, mostly of simple oxides on GaN. A change of insulator within one group's values was 0.63 eV off, against 1.03 eV for predicting no change, but among the metal oxides alone it was hardly better than predicting no change. Barriers for electrons failed the same check (1.6 eV off, no better than no change), and oxynitrides, the interface's own dipole and the other properties are unchecked.", "properties": {"barrier for holes": {"bar": "missed, with an error in a change of 0.63 eV, where 0.5 was allowed and predicting no change gives 1.03", "least_change_taken_as_resolved": "0.65 eV"}}, "failed": {"barrier for electrons": "an error in a change of 1.63 eV, against a bar of 0.50 and 1.60 for predicting no change"}}, "known_limit": "Against 12 measured cases on GaN and SiC, ten of this method's conduction edges were within about 0.8 eV, as often high as low. MgO's was about 3 eV too low, and that of an oxide of Al and Ti 1.5 eV too high. So a change in the barrier for electrons between insulators was no better than predicting none.", "caveats": ["By our own rule, a cell is partly crystallised if its cations' strongest Bragg peak is over half a perfect crystal's. Glassy ones have 0.15 to 0.4 of it, and some lie between.", "The hybrid's gaps of these glasses can miss those of real films by about 2 eV either way. Silica's is 9.9 eV against a measured 8.9 (Afanas'ev and Stesmans, 2000), and MgO's barriers on GaN are 2.3 eV for holes and 0.1 for electrons, against a measured 1.2 and 2.8 (Supardan and colleagues, 2019)."], "against_photoemission": "This very pair wasn't compared. In the check's ZrO₂ on GaN, the insulator's conduction edge over the channel's valence edge is 0.32 eV below one group's measured value, and the barrier for holes is 0.75 eV above one group's measured value. This design may miss by another amount.", "quench_ps": 13.8, "partly_crystallised": false, "strongest_bragg_peak_of_the_cations": 0.276, "barriers_ev": {"electrons": 1.439, "holes": 1.012}, "r2scan_gap_at_one_k_point_ev": 2.43, "largest_force_left_ev_angstrom": 0.056, "structure_from_learned_potential": {"lattice_angstrom": [[9.567, 5.524, 0.0], [-9.567, 5.524, 0.0], [0.0, 0.0, 45.183]], "sites_fractional": [["Ga", 0.9993, 0.5027, 0.6197], ["Ga", 0.1719, 0.8359, 0.622], ["Ga", 0.9994, 0.9958, 0.621], ["Ga", 0.1658, 0.3344, 0.6208], ["Ga", 0.3337, 0.6683, 0.6216], ["Ga", 0.3389, 0.1713, 0.6209], ["Ga", 0.5042, 0.5024, 0.6204], ["Ga", 0.6681, 0.8347, 0.6203], ["Ga", 0.499, 0.9999, 0.621], ["Ga", 0.6694, 0.3341, 0.6201], ["Ga", 0.8342, 0.6674, 0.6212], ["Ga", 0.8378, 0.1691, 0.62], ["N", 0.169, 0.6682, 0.6068], ["N", 0.3357, 0.0038, 0.6067], ["N", 0.1669, 0.1664, 0.6079], ["N", 0.3346, 0.501, 0.6075], ["N", 0.4997, 0.8329, 0.6069], ["N", 0.5045, 0.3376, 0.606], ["N", 0.6695, 0.6689, 0.6066], ["N", 0.8353, 0.0001, 0.6065], ["N", 0.6679, 0.1649, 0.6069], ["N", 0.8349, 0.5034, 0.6059], ["N", 0.0033, 0.8323, 0.6074], ["N", 0.0009, 0.3363, 0.6061], ["Ga", 0.1673, 0.6672, 0.5637], ["Ga", 0.3337, 0.0005, 0.5637], ["Ga", 0.1667, 0.1665, 0.5641], ["Ga", 0.3335, 0.5004, 0.5639], ["Ga", 0.4997, 0.8332, 0.5637], ["Ga", 0.5007, 0.334, 0.5633], ["Ga", 0.6673, 0.6668, 0.5635], ["Ga", 0.8336, 0.9999, 0.5634], ["Ga", 0.6666, 0.1662, 0.5636], ["Ga", 0.8335, 0.5007, 0.5632], ["Ga", 0.0006, 0.8329, 0.5639], ["Ga", 0.0, 0.3337, 0.5632], ["N", 0.0, 0.5, 0.5493], ["N", 0.1667, 0.8333, 0.5493], ["N", 0.0, 0.0, 0.5493], ["N", 0.1667, 0.3333, 0.5493], ["N", 0.3333, 0.6667, 0.5493], ["N", 0.3333, 0.1667, 0.5493], ["N", 0.5, 0.5, 0.5493], ["N", 0.6667, 0.8333, 0.5493], ["N", 0.5, 0.0, 0.5493], ["N", 0.6667, 0.3333, 0.5493], ["N", 0.8333, 0.6667, 0.5493], ["N", 0.8333, 0.1667, 0.5493], ["Ga", 0.0, 0.5, 0.506], ["Ga", 0.1667, 0.8333, 0.506], ["Ga", 0.0, 0.0, 0.506], ["Ga", 0.1667, 0.3333, 0.506], ["Ga", 0.3333, 0.6667, 0.506], ["Ga", 0.3333, 0.1667, 0.506], ["Ga", 0.5, 0.5, 0.506], ["Ga", 0.6667, 0.8333, 0.506], ["Ga", 0.5, 0.0, 0.506], ["Ga", 0.6667, 0.3333, 0.506], ["Ga", 0.8333, 0.6667, 0.506], ["Ga", 0.8333, 0.1667, 0.506], ["N", 0.1667, 0.6667, 0.4919], ["N", 0.3333, 1.0, 0.4919], ["N", 0.1667, 0.1667, 0.4919], ["N", 0.3333, 0.5, 0.4919], ["N", 0.5, 0.8333, 0.4919], ["N", 0.5, 0.3333, 0.4919], ["N", 0.6667, 0.6667, 0.4919], ["N", 0.8333, 1.0, 0.4919], ["N", 0.6667, 0.1667, 0.4919], ["N", 0.8333, 0.5, 0.4919], ["N", 0.0, 0.8333, 0.4919], ["N", 1.0, 0.3333, 0.4919], ["Ga", 0.1667, 0.6667, 0.4485], ["Ga", 0.3333, 1.0, 0.4485], ["Ga", 0.1667, 0.1667, 0.4485], ["Ga", 0.3333, 0.5, 0.4485], ["Ga", 0.5, 0.8333, 0.4485], ["Ga", 0.5, 0.3333, 0.4485], ["Ga", 0.6667, 0.6667, 0.4485], ["Ga", 0.8333, 1.0, 0.4485], ["Ga", 0.6667, 0.1667, 0.4485], ["Ga", 0.8333, 0.5, 0.4485], ["Ga", 0.0, 0.8333, 0.4485], ["Ga", 1.0, 0.3333, 0.4485], ["N", 0.0, 0.5, 0.4344], ["N", 0.1667, 0.8333, 0.4344], ["N", 0.0, 0.0, 0.4344], ["N", 0.1667, 0.3333, 0.4344], ["N", 0.3333, 0.6667, 0.4344], ["N", 0.3333, 0.1667, 0.4344], ["N", 0.5, 0.5, 0.4344], ["N", 0.6667, 0.8333, 0.4344], ["N", 0.5, 0.0, 0.4344], ["N", 0.6667, 0.3333, 0.4344], ["N", 0.8333, 0.6667, 0.4344], ["N", 0.8333, 0.1667, 0.4344], ["Ga", 0.0, 0.5, 0.3911], ["Ga", 0.1667, 0.8333, 0.3911], ["Ga", 0.0, 0.0, 0.3911], ["Ga", 0.1667, 0.3333, 0.3911], ["Ga", 0.3333, 0.6667, 0.3911], ["Ga", 0.3333, 0.1667, 0.3911], ["Ga", 0.5, 0.5, 0.3911], ["Ga", 0.6667, 0.8333, 0.3911], ["Ga", 0.5, 0.0, 0.3911], ["Ga", 0.6667, 0.3333, 0.3911], ["Ga", 0.8333, 0.6667, 0.3911], ["Ga", 0.8333, 0.1667, 0.3911], ["N", 0.1667, 0.6667, 0.3769], ["N", 0.3333, 1.0, 0.3769], ["N", 0.1667, 0.1667, 0.3769], ["N", 0.3333, 0.5, 0.3769], ["N", 0.5, 0.8333, 0.3769], ["N", 0.5, 0.3333, 0.3769], ["N", 0.6667, 0.6667, 0.3769], ["N", 0.8333, 1.0, 0.3769], ["N", 0.6667, 0.1667, 0.3769], ["N", 0.8333, 0.5, 0.3769], ["N", 0.0, 0.8333, 0.3769], ["N", 1.0, 0.3333, 0.3769], ["H", 0.3333, 1.0, 0.3543], ["H", 0.1667, 0.1667, 0.3543], ["H", 0.3333, 0.5, 0.3543], ["H", 0.5, 0.8333, 0.3543], ["H", 0.6667, 0.6667, 0.3543], ["H", 0.6667, 0.1667, 0.3543], ["H", 0.8333, 0.5, 0.3543], ["H", 0.0, 0.8333, 0.3543], ["H", 1.0, 0.3333, 0.3543], ["Ga", 0.9984, 0.506, 0.999], ["Ga", 0.1645, 0.8337, 0.0014], ["Ga", 0.9993, 0.001, 0.0003], ["Ga", 0.1686, 0.3336, 0.9997], ["Ga", 0.3338, 0.6692, 0.9975], ["Ga", 0.3338, 0.1649, 0.0013], ["Ga", 0.5019, 0.5021, 0.9993], ["Ga", 0.665, 0.8369, 0.001], ["Ga", 0.5012, 0.0013, 0.0026], ["Ga", 0.6679, 0.3331, 0.9996], ["Ga", 0.8307, 0.6644, 0.9997], ["Ga", 0.8342, 0.1678, 0.0005], ["N", 0.1673, 0.6675, 0.0134], ["N", 0.3314, 0.9989, 0.015], ["N", 0.1684, 0.1676, 0.0146], ["N", 0.3345, 0.5025, 0.0129], ["N", 0.4954, 0.8316, 0.015], ["N", 0.5007, 0.334, 0.0137], ["N", 0.666, 0.6688, 0.0135], ["N", 0.8335, 0.0023, 0.0149], ["N", 0.669, 0.1681, 0.015], ["N", 0.8324, 0.5008, 0.0149], ["N", 0.997, 0.8323, 0.014], ["N", 0.0023, 0.3381, 0.0126], ["Ga", 0.1672, 0.6664, 0.057], ["Ga", 0.333, 0.9999, 0.058], ["Ga", 0.1669, 0.1668, 0.0576], ["Ga", 0.3338, 0.5008, 0.0566], ["Ga", 0.4989, 0.8323, 0.0577], ["Ga", 0.5006, 0.3337, 0.0572], ["Ga", 0.6667, 0.6669, 0.0571], ["Ga", 0.8334, 0.0004, 0.0576], ["Ga", 0.6676, 0.1674, 0.0578], ["Ga", 0.8335, 0.5001, 0.0575], ["Ga", 0.9993, 0.8331, 0.0573], ["Ga", 0.0005, 0.3343, 0.0568], ["N", 0.0, 0.5, 0.0716], ["N", 0.1667, 0.8333, 0.0716], ["N", 0.0, 0.0, 0.0716], ["N", 0.1667, 0.3333, 0.0716], ["N", 0.3333, 0.6667, 0.0716], ["N", 0.3333, 0.1667, 0.0716], ["N", 0.5, 0.5, 0.0716], ["N", 0.6667, 0.8333, 0.0716], ["N", 0.5, 0.0, 0.0716], ["N", 0.6667, 0.3333, 0.0716], ["N", 0.8333, 0.6667, 0.0716], ["N", 0.8333, 0.1667, 0.0716], ["Ga", 0.0, 0.5, 0.115], ["Ga", 0.1667, 0.8333, 0.115], ["Ga", 0.0, 0.0, 0.115], ["Ga", 0.1667, 0.3333, 0.115], ["Ga", 0.3333, 0.6667, 0.115], ["Ga", 0.3333, 0.1667, 0.115], ["Ga", 0.5, 0.5, 0.115], ["Ga", 0.6667, 0.8333, 0.115], ["Ga", 0.5, 0.0, 0.115], ["Ga", 0.6667, 0.3333, 0.115], ["Ga", 0.8333, 0.6667, 0.115], ["Ga", 0.8333, 0.1667, 0.115], ["N", 0.1667, 0.6667, 0.1291], ["N", 0.3333, 1.0, 0.1291], ["N", 0.1667, 0.1667, 0.1291], ["N", 0.3333, 0.5, 0.1291], ["N", 0.5, 0.8333, 0.1291], ["N", 0.5, 0.3333, 0.1291], ["N", 0.6667, 0.6667, 0.1291], ["N", 0.8333, 1.0, 0.1291], ["N", 0.6667, 0.1667, 0.1291], ["N", 0.8333, 0.5, 0.1291], ["N", 0.0, 0.8333, 0.1291], ["N", 1.0, 0.3333, 0.1291], ["Ga", 0.1667, 0.6667, 0.1724], ["Ga", 0.3333, 1.0, 0.1724], ["Ga", 0.1667, 0.1667, 0.1724], ["Ga", 0.3333, 0.5, 0.1724], ["Ga", 0.5, 0.8333, 0.1724], ["Ga", 0.5, 0.3333, 0.1724], ["Ga", 0.6667, 0.6667, 0.1724], ["Ga", 0.8333, 1.0, 0.1724], ["Ga", 0.6667, 0.1667, 0.1724], ["Ga", 0.8333, 0.5, 0.1724], ["Ga", 0.0, 0.8333, 0.1724], ["Ga", 1.0, 0.3333, 0.1724], ["N", 0.0, 0.5, 0.1866], ["N", 0.1667, 0.8333, 0.1866], ["N", 0.0, 0.0, 0.1866], ["N", 0.1667, 0.3333, 0.1866], ["N", 0.3333, 0.6667, 0.1866], ["N", 0.3333, 0.1667, 0.1866], ["N", 0.5, 0.5, 0.1866], ["N", 0.6667, 0.8333, 0.1866], ["N", 0.5, 0.0, 0.1866], ["N", 0.6667, 0.3333, 0.1866], ["N", 0.8333, 0.6667, 0.1866], ["N", 0.8333, 0.1667, 0.1866], ["Ga", 0.0, 0.5, 0.2299], ["Ga", 0.1667, 0.8333, 0.2299], ["Ga", 0.0, 0.0, 0.2299], ["Ga", 0.1667, 0.3333, 0.2299], ["Ga", 0.3333, 0.6667, 0.2299], ["Ga", 0.3333, 0.1667, 0.2299], ["Ga", 0.5, 0.5, 0.2299], ["Ga", 0.6667, 0.8333, 0.2299], ["Ga", 0.5, 0.0, 0.2299], ["Ga", 0.6667, 0.3333, 0.2299], ["Ga", 0.8333, 0.6667, 0.2299], ["Ga", 0.8333, 0.1667, 0.2299], ["N", 0.1667, 0.6667, 0.2441], ["N", 0.3333, 1.0, 0.2441], ["N", 0.1667, 0.1667, 0.2441], ["N", 0.3333, 0.5, 0.2441], ["N", 0.5, 0.8333, 0.2441], ["N", 0.5, 0.3333, 0.2441], ["N", 0.6667, 0.6667, 0.2441], ["N", 0.8333, 1.0, 0.2441], ["N", 0.6667, 0.1667, 0.2441], ["N", 0.8333, 0.5, 0.2441], ["N", 0.0, 0.8333, 0.2441], ["N", 1.0, 0.3333, 0.2441], ["H", 0.3333, 1.0, 0.2667], ["H", 0.1667, 0.1667, 0.2667], ["H", 0.3333, 0.5, 0.2667], ["H", 0.5, 0.8333, 0.2667], ["H", 0.6667, 0.6667, 0.2667], ["H", 0.6667, 0.1667, 0.2667], ["H", 0.8333, 0.5, 0.2667], ["H", 0.0, 0.8333, 0.2667], ["H", 1.0, 0.3333, 0.2667], ["O", 0.5028, 0.9858, 0.6621], ["O", 0.9046, 0.6794, 0.7176], ["O", 0.4328, 0.5883, 0.8341], ["O", 0.22, 0.6551, 0.7153], ["O", 0.3419, 0.1554, 0.9589], ["O", 0.0781, 0.2381, 0.7645], ["Zr", 0.8191, 0.4962, 0.6876], ["Zr", 0.8433, 0.3578, 0.933], ["O", 0.8137, 0.0717, 0.7639], ["Zr", 0.5059, 0.6796, 0.6877], ["O", 0.8313, 0.6654, 0.6629], ["O", 0.1822, 0.3173, 0.9587], ["Zr", 0.0103, 0.7024, 0.9306], ["O", 0.4207, 0.063, 0.7168], ["O", 0.9876, 0.5305, 0.9579], ["O", 0.1777, 0.8521, 0.9026], ["O", 0.8071, 0.815, 0.8339], ["Zr", 0.6658, 0.0092, 0.9351], ["O", 0.3298, 0.7429, 0.8771], ["Zr", 0.4071, 0.6938, 0.9171], ["O", 0.5094, 0.5175, 0.662], ["O", 0.6189, 0.3925, 0.8512], ["O", 0.5248, 0.7834, 0.7763], ["Be", 0.1943, 0.7305, 0.8878], ["O", 0.5929, 0.7063, 0.9129], ["Zr", 0.3057, 0.9519, 0.7983], ["O", 0.6464, 0.8659, 0.9621], ["Zr", 0.2642, 0.3681, 0.7461], ["O", 0.6595, 0.826, 0.6613], ["O", 0.8373, 0.177, 0.9581], ["Zr", 0.1283, 0.4877, 0.6884], ["O", 0.0061, 0.3288, 0.9137], ["O", 0.0515, 0.315, 0.7156], ["O", 0.6925, 0.3361, 0.9599], ["O", 0.6903, 0.1868, 0.9084], ["O", 0.6414, 0.8956, 0.8652], ["O", 0.4805, 0.1342, 0.7844], ["O", 0.6228, 0.3945, 0.7111], ["O", 0.8521, 0.1568, 0.661], ["Zr", 0.3381, 0.312, 0.9367], ["Zr", 0.4374, 0.4717, 0.8651], ["Zr", 0.2298, 0.0524, 0.7287], ["O", 0.7369, 0.3068, 0.7682], ["O", 0.9484, 0.6648, 0.7814], ["O", 0.8216, 0.0021, 0.9112], ["Zr", 0.3407, 0.9839, 0.9352], ["O", 0.9984, 0.0216, 0.9609], ["Be", 0.9493, 0.9491, 0.8366], ["O", 0.0163, 0.9812, 0.7227], ["O", 0.1813, 0.016, 0.7713], ["O", 0.1412, 0.3334, 0.6615], ["O", 0.8165, 0.9981, 0.7064], ["O", 0.3193, 0.511, 0.7744], ["Zr", 0.8606, 0.8146, 0.6964], ["Zr", 0.6418, 0.2946, 0.8123], ["O", 0.3862, 0.1128, 0.8989], ["O", 0.177, 0.8522, 0.7216], ["Zr", 0.6702, 0.8714, 0.749], ["Zr", 0.7872, 0.6701, 0.801], ["O", 0.8727, 0.7445, 0.9081], ["Zr", 0.9867, 0.0315, 0.773], ["O", 0.561, 0.1397, 0.8502], ["O", 0.8117, 0.827, 0.7703], ["O", 0.2064, 0.8455, 0.6615], ["O", 0.179, 0.1755, 0.9094], ["O", 0.0244, 0.4736, 0.7703], ["O", 0.3297, 0.6641, 0.664], ["Be", 0.1291, 0.4666, 0.9035], ["O", 0.9984, 0.5127, 0.661], ["Zr", 0.5704, 0.2341, 0.7412], ["O", 0.1658, 0.584, 0.8271], ["Zr", 0.0607, 0.6605, 0.7436], ["O", 0.2278, 0.7656, 0.7774], ["O", 0.8701, 0.6078, 0.8366], ["O", 0.4993, 0.3924, 0.9053], ["O", 0.3188, 0.2709, 0.8547], ["O", 0.2416, 0.9701, 0.8381], ["O", 0.6668, 0.7212, 0.7166], ["Zr", 0.327, 0.8545, 0.6934], ["O", 0.357, 0.4872, 0.7085], ["O", 0.8332, 0.3439, 0.8229], ["O", 0.6456, 0.472, 0.7956], ["O", 0.7019, 0.3479, 0.6594], ["O", 0.1634, 0.8433, 0.9594], ["Zr", 0.5861, 0.2653, 0.8865], ["O", 0.9478, 0.4694, 0.717], ["Zr", 0.4912, 0.9303, 0.8609], ["Zr", 0.3489, 0.6625, 0.8034], ["O", 0.8259, 0.6516, 0.9587], ["O", 0.2941, 0.491, 0.8991], ["O", 0.5256, 0.8594, 0.7108], ["O", 0.3926, 0.2755, 0.7419], ["O", 0.031, 0.0511, 0.8137], ["Zr", 0.0176, 0.1435, 0.688], ["O", 0.4747, 0.915, 0.9127], ["O", 0.0942, 0.5926, 0.9037], ["O", 0.5014, 0.0209, 0.962], ["O", 0.3307, 0.6734, 0.9565], ["O", 0.3774, 0.2095, 0.6601], ["Zr", 0.6793, 0.0476, 0.6866], ["O", 0.9952, 0.9771, 0.8694], ["O", 0.7709, 0.4622, 0.9053], ["O", 0.5057, 0.4902, 0.9577], ["O", 0.9844, 0.9762, 0.6624], ["O", 0.4205, 0.872, 0.8198], ["Be", 0.7452, 0.5425, 0.8584], ["Zr", 0.0036, 0.1478, 0.9306], ["Zr", 0.7773, 0.8324, 0.8798], ["O", 0.2172, 0.2059, 0.7037], ["Zr", 0.9849, 0.5329, 0.8115], ["O", 0.6649, 0.6108, 0.873], ["Zr", 0.4312, 0.3475, 0.6905], ["Zr", 0.2097, 0.0771, 0.8702], ["O", 0.7161, 0.1881, 0.7188], ["Zr", 0.9011, 0.2849, 0.7502], ["Zr", 0.6767, 0.5769, 0.9249]]}, "structure_after_r2scan": {"lattice_angstrom": [[9.567, 5.524, 0.0], [-9.567, 5.524, 0.0], [0.0, 0.0, 45.183]], "sites_fractional": [["Ga", 0.9983, 0.5009, 0.6198], ["Ga", 0.1708, 0.8339, 0.6223], ["Ga", 0.9984, 0.994, 0.6212], ["Ga", 0.1645, 0.332, 0.621], ["Ga", 0.3323, 0.6659, 0.6218], ["Ga", 0.3378, 0.1694, 0.6207], ["Ga", 0.5029, 0.5001, 0.6205], ["Ga", 0.6664, 0.8324, 0.6206], ["Ga", 0.4979, 0.9981, 0.6212], ["Ga", 0.6684, 0.3324, 0.6202], ["Ga", 0.8331, 0.6655, 0.6214], ["Ga", 0.8366, 0.1669, 0.6203], ["N", 0.168, 0.6665, 0.607], ["N", 0.3347, 0.0016, 0.6069], ["N", 0.1656, 0.1645, 0.6079], ["N", 0.3334, 0.499, 0.6076], ["N", 0.4983, 0.831, 0.607], ["N", 0.5037, 0.336, 0.606], ["N", 0.6683, 0.6671, 0.6067], ["N", 0.8342, 0.9981, 0.6067], ["N", 0.6671, 0.1633, 0.6071], ["N", 0.8341, 0.502, 0.606], ["N", 0.0023, 0.8306, 0.6076], ["N", 0.9997, 0.3344, 0.6063], ["Ga", 0.1672, 0.667, 0.5638], ["Ga", 0.3336, 0.0002, 0.5638], ["Ga", 0.1665, 0.1663, 0.5641], ["Ga", 0.3334, 0.5002, 0.564], ["Ga", 0.4995, 0.833, 0.5638], ["Ga", 0.5007, 0.334, 0.5633], ["Ga", 0.6672, 0.6667, 0.5636], ["Ga", 0.8334, 0.9996, 0.5636], ["Ga", 0.6665, 0.166, 0.5638], ["Ga", 0.8335, 0.5007, 0.5633], ["Ga", 0.0005, 0.8327, 0.564], ["Ga", 0.9999, 0.3336, 0.5633], ["N", 0.0, 0.5, 0.5493], ["N", 0.1667, 0.8333, 0.5493], ["N", 0.0, 0.0, 0.5493], ["N", 0.1667, 0.3333, 0.5493], ["N", 0.3333, 0.6667, 0.5493], ["N", 0.3333, 0.1667, 0.5493], ["N", 0.5, 0.5, 0.5493], ["N", 0.6667, 0.8333, 0.5493], ["N", 0.5, 0.0, 0.5493], ["N", 0.6667, 0.3333, 0.5493], ["N", 0.8333, 0.6667, 0.5493], ["N", 0.8333, 0.1667, 0.5493], ["Ga", 0.0, 0.5, 0.506], ["Ga", 0.1667, 0.8333, 0.506], ["Ga", 0.0, 0.0, 0.506], ["Ga", 0.1667, 0.3333, 0.506], ["Ga", 0.3333, 0.6667, 0.506], ["Ga", 0.3333, 0.1667, 0.506], ["Ga", 0.5, 0.5, 0.506], ["Ga", 0.6667, 0.8333, 0.506], ["Ga", 0.5, 0.0, 0.506], ["Ga", 0.6667, 0.3333, 0.506], ["Ga", 0.8333, 0.6667, 0.506], ["Ga", 0.8333, 0.1667, 0.506], ["N", 0.1667, 0.6667, 0.4919], ["N", 0.3333, 1.0, 0.4919], ["N", 0.1667, 0.1667, 0.4919], ["N", 0.3333, 0.5, 0.4919], ["N", 0.5, 0.8333, 0.4919], ["N", 0.5, 0.3333, 0.4919], ["N", 0.6667, 0.6667, 0.4919], ["N", 0.8333, 1.0, 0.4919], ["N", 0.6667, 0.1667, 0.4919], ["N", 0.8333, 0.5, 0.4919], ["N", 0.0, 0.8333, 0.4919], ["N", 1.0, 0.3333, 0.4919], ["Ga", 0.1667, 0.6667, 0.4485], ["Ga", 0.3333, 1.0, 0.4485], ["Ga", 0.1667, 0.1667, 0.4485], ["Ga", 0.3333, 0.5, 0.4485], ["Ga", 0.5, 0.8333, 0.4485], ["Ga", 0.5, 0.3333, 0.4485], ["Ga", 0.6667, 0.6667, 0.4485], ["Ga", 0.8333, 1.0, 0.4485], ["Ga", 0.6667, 0.1667, 0.4485], ["Ga", 0.8333, 0.5, 0.4485], ["Ga", 0.0, 0.8333, 0.4485], ["Ga", 1.0, 0.3333, 0.4485], ["N", 0.0, 0.5, 0.4344], ["N", 0.1667, 0.8333, 0.4344], ["N", 0.0, 0.0, 0.4344], ["N", 0.1667, 0.3333, 0.4344], ["N", 0.3333, 0.6667, 0.4344], ["N", 0.3333, 0.1667, 0.4344], ["N", 0.5, 0.5, 0.4344], ["N", 0.6667, 0.8333, 0.4344], ["N", 0.5, 0.0, 0.4344], ["N", 0.6667, 0.3333, 0.4344], ["N", 0.8333, 0.6667, 0.4344], ["N", 0.8333, 0.1667, 0.4344], ["Ga", 0.0, 0.5, 0.3911], ["Ga", 0.1667, 0.8333, 0.3911], ["Ga", 0.0, 0.0, 0.3911], ["Ga", 0.1667, 0.3333, 0.3911], ["Ga", 0.3333, 0.6667, 0.3911], ["Ga", 0.3333, 0.1667, 0.3911], ["Ga", 0.5, 0.5, 0.3911], ["Ga", 0.6667, 0.8333, 0.3911], ["Ga", 0.5, 0.0, 0.3911], ["Ga", 0.6667, 0.3333, 0.3911], ["Ga", 0.8333, 0.6667, 0.3911], ["Ga", 0.8333, 0.1667, 0.3911], ["N", 0.1667, 0.6667, 0.3769], ["N", 0.3333, 1.0, 0.3769], ["N", 0.1667, 0.1667, 0.3769], ["N", 0.3333, 0.5, 0.3769], ["N", 0.5, 0.8333, 0.3769], ["N", 0.5, 0.3333, 0.3769], ["N", 0.6667, 0.6667, 0.3769], ["N", 0.8333, 1.0, 0.3769], ["N", 0.6667, 0.1667, 0.3769], ["N", 0.8333, 0.5, 0.3769], ["N", 0.0, 0.8333, 0.3769], ["N", 1.0, 0.3333, 0.3769], ["H", 0.3333, 1.0, 0.3543], ["H", 0.1667, 0.1667, 0.3543], ["H", 0.3333, 0.5, 0.3543], ["H", 0.5, 0.8333, 0.3543], ["H", 0.6667, 0.6667, 0.3543], ["H", 0.6667, 0.1667, 0.3543], ["H", 0.8333, 0.5, 0.3543], ["H", 0.0, 0.8333, 0.3543], ["H", 1.0, 0.3333, 0.3543], ["Ga", 0.998, 0.505, 0.9989], ["Ga", 0.1641, 0.8332, 0.0015], ["Ga", 0.9986, 0.0005, 0.0004], ["Ga", 0.1676, 0.3326, 0.9997], ["Ga", 0.3334, 0.6682, 0.9978], ["Ga", 0.3335, 0.1649, 0.0008], ["Ga", 0.5014, 0.5014, 0.9993], ["Ga", 0.6645, 0.8368, 0.0011], ["Ga", 0.5007, 0.0012, 0.0025], ["Ga", 0.6685, 0.3337, 0.9989], ["Ga", 0.8304, 0.664, 0.9998], ["Ga", 0.8335, 0.1674, 0.0002], ["N", 0.1668, 0.667, 0.0135], ["N", 0.3311, 0.9991, 0.0149], ["N", 0.1682, 0.167, 0.0146], ["N", 0.3341, 0.5016, 0.013], ["N", 0.4948, 0.8316, 0.0151], ["N", 0.501, 0.3335, 0.0135], ["N", 0.6657, 0.6685, 0.0135], ["N", 0.8331, 0.0025, 0.0149], ["N", 0.6687, 0.1684, 0.0147], ["N", 0.8323, 0.5003, 0.0148], ["N", 0.9968, 0.832, 0.014], ["N", 0.0015, 0.3372, 0.0125], ["Ga", 0.167, 0.6662, 0.057], ["Ga", 0.3329, 0.0, 0.0579], ["Ga", 0.1669, 0.1668, 0.0575], ["Ga", 0.3337, 0.5007, 0.0567], ["Ga", 0.4987, 0.8324, 0.0577], ["Ga", 0.5007, 0.3336, 0.057], ["Ga", 0.6667, 0.6668, 0.0571], ["Ga", 0.8333, 0.0006, 0.0576], ["Ga", 0.6676, 0.1676, 0.0576], ["Ga", 0.8332, 0.4999, 0.0574], ["Ga", 0.9991, 0.833, 0.0573], ["Ga", 0.0003, 0.3342, 0.0567], ["N", 0.0, 0.5, 0.0716], ["N", 0.1667, 0.8333, 0.0716], ["N", 0.0, 0.0, 0.0716], ["N", 0.1667, 0.3333, 0.0716], ["N", 0.3333, 0.6667, 0.0716], ["N", 0.3333, 0.1667, 0.0716], ["N", 0.5, 0.5, 0.0716], ["N", 0.6667, 0.8333, 0.0716], ["N", 0.5, 0.0, 0.0716], ["N", 0.6667, 0.3333, 0.0716], ["N", 0.8333, 0.6667, 0.0716], ["N", 0.8333, 0.1667, 0.0716], ["Ga", 0.0, 0.5, 0.115], ["Ga", 0.1667, 0.8333, 0.115], ["Ga", 0.0, 0.0, 0.115], ["Ga", 0.1667, 0.3333, 0.115], ["Ga", 0.3333, 0.6667, 0.115], ["Ga", 0.3333, 0.1667, 0.115], ["Ga", 0.5, 0.5, 0.115], ["Ga", 0.6667, 0.8333, 0.115], ["Ga", 0.5, 0.0, 0.115], ["Ga", 0.6667, 0.3333, 0.115], ["Ga", 0.8333, 0.6667, 0.115], ["Ga", 0.8333, 0.1667, 0.115], ["N", 0.1667, 0.6667, 0.1291], ["N", 0.3333, 1.0, 0.1291], ["N", 0.1667, 0.1667, 0.1291], ["N", 0.3333, 0.5, 0.1291], ["N", 0.5, 0.8333, 0.1291], ["N", 0.5, 0.3333, 0.1291], ["N", 0.6667, 0.6667, 0.1291], ["N", 0.8333, 1.0, 0.1291], ["N", 0.6667, 0.1667, 0.1291], ["N", 0.8333, 0.5, 0.1291], ["N", 0.0, 0.8333, 0.1291], ["N", 1.0, 0.3333, 0.1291], ["Ga", 0.1667, 0.6667, 0.1724], ["Ga", 0.3333, 1.0, 0.1724], ["Ga", 0.1667, 0.1667, 0.1724], ["Ga", 0.3333, 0.5, 0.1724], ["Ga", 0.5, 0.8333, 0.1724], ["Ga", 0.5, 0.3333, 0.1724], ["Ga", 0.6667, 0.6667, 0.1724], ["Ga", 0.8333, 1.0, 0.1724], ["Ga", 0.6667, 0.1667, 0.1724], ["Ga", 0.8333, 0.5, 0.1724], ["Ga", 0.0, 0.8333, 0.1724], ["Ga", 1.0, 0.3333, 0.1724], ["N", 0.0, 0.5, 0.1866], ["N", 0.1667, 0.8333, 0.1866], ["N", 0.0, 0.0, 0.1866], ["N", 0.1667, 0.3333, 0.1866], ["N", 0.3333, 0.6667, 0.1866], ["N", 0.3333, 0.1667, 0.1866], ["N", 0.5, 0.5, 0.1866], ["N", 0.6667, 0.8333, 0.1866], ["N", 0.5, 0.0, 0.1866], ["N", 0.6667, 0.3333, 0.1866], ["N", 0.8333, 0.6667, 0.1866], ["N", 0.8333, 0.1667, 0.1866], ["Ga", 0.0, 0.5, 0.2299], ["Ga", 0.1667, 0.8333, 0.2299], ["Ga", 0.0, 0.0, 0.2299], ["Ga", 0.1667, 0.3333, 0.2299], ["Ga", 0.3333, 0.6667, 0.2299], ["Ga", 0.3333, 0.1667, 0.2299], ["Ga", 0.5, 0.5, 0.2299], ["Ga", 0.6667, 0.8333, 0.2299], ["Ga", 0.5, 0.0, 0.2299], ["Ga", 0.6667, 0.3333, 0.2299], ["Ga", 0.8333, 0.6667, 0.2299], ["Ga", 0.8333, 0.1667, 0.2299], ["N", 0.1667, 0.6667, 0.2441], ["N", 0.3333, 1.0, 0.2441], ["N", 0.1667, 0.1667, 0.2441], ["N", 0.3333, 0.5, 0.2441], ["N", 0.5, 0.8333, 0.2441], ["N", 0.5, 0.3333, 0.2441], ["N", 0.6667, 0.6667, 0.2441], ["N", 0.8333, 1.0, 0.2441], ["N", 0.6667, 0.1667, 0.2441], ["N", 0.8333, 0.5, 0.2441], ["N", 0.0, 0.8333, 0.2441], ["N", 1.0, 0.3333, 0.2441], ["H", 0.3333, 1.0, 0.2667], ["H", 0.1667, 0.1667, 0.2667], ["H", 0.3333, 0.5, 0.2667], ["H", 0.5, 0.8333, 0.2667], ["H", 0.6667, 0.6667, 0.2667], ["H", 0.6667, 0.1667, 0.2667], ["H", 0.8333, 0.5, 0.2667], ["H", 0.0, 0.8333, 0.2667], ["H", 1.0, 0.3333, 0.2667], ["O", 0.5004, 0.9827, 0.6622], ["O", 0.9028, 0.6747, 0.7176], ["O", 0.4296, 0.5803, 0.834], ["O", 0.2155, 0.6486, 0.7156], ["O", 0.3394, 0.1553, 0.9585], ["O", 0.0731, 0.2293, 0.7648], ["Zr", 0.816, 0.4913, 0.6877], ["Zr", 0.8442, 0.356, 0.932], ["O", 0.8081, 0.0635, 0.7643], ["Zr", 0.5018, 0.673, 0.688], ["O", 0.8281, 0.6616, 0.663], ["O", 0.1781, 0.3138, 0.9589], ["Zr", 0.0093, 0.6994, 0.9307], ["O", 0.4163, 0.0581, 0.7168], ["O", 0.9861, 0.5261, 0.9579], ["O", 0.1753, 0.8438, 0.9028], ["O", 0.8058, 0.8101, 0.8346], ["Zr", 0.6634, 0.006, 0.9349], ["O", 0.3268, 0.7343, 0.8774], ["Zr", 0.4066, 0.6879, 0.9175], ["O", 0.5062, 0.5125, 0.6622], ["O", 0.6127, 0.3879, 0.8516], ["O", 0.5162, 0.7787, 0.7759], ["Be", 0.1912, 0.7217, 0.8881], ["O", 0.5934, 0.7022, 0.9141], ["Zr", 0.2991, 0.943, 0.7985], ["O", 0.6465, 0.8663, 0.9624], ["Zr", 0.2579, 0.3603, 0.746], ["O", 0.6548, 0.8227, 0.6616], ["O", 0.8351, 0.176, 0.9579], ["Zr", 0.1257, 0.4829, 0.6884], ["O", 0.004, 0.3227, 0.9133], ["O", 0.0525, 0.3115, 0.7162], ["O", 0.6941, 0.3403, 0.9591], ["O", 0.6877, 0.1834, 0.9085], ["O", 0.6339, 0.8855, 0.8661], ["O", 0.4734, 0.1262, 0.7847], ["O", 0.6195, 0.3883, 0.7114], ["O", 0.8483, 0.152, 0.6613], ["Zr", 0.3345, 0.3133, 0.9363], ["Zr", 0.4423, 0.4644, 0.864], ["Zr", 0.2255, 0.0463, 0.7294], ["O", 0.7302, 0.2949, 0.7688], ["O", 0.9432, 0.6571, 0.7819], ["O", 0.8188, 0.9984, 0.9112], ["Zr", 0.3388, 0.9814, 0.9353], ["O", 0.9948, 0.0166, 0.9609], ["Be", 0.9453, 0.9464, 0.8371], ["O", 0.0132, 0.9756, 0.7227], ["O", 0.1731, 0.0058, 0.7719], ["O", 0.1382, 0.3279, 0.6617], ["O", 0.8133, 0.9914, 0.7066], ["O", 0.3121, 0.5038, 0.7742], ["Zr", 0.8579, 0.8103, 0.6965], ["Zr", 0.6358, 0.286, 0.8125], ["O", 0.382, 0.1045, 0.8984], ["O", 0.1756, 0.8468, 0.7228], ["Zr", 0.6654, 0.8643, 0.7493], ["Zr", 0.7843, 0.6629, 0.802], ["O", 0.8715, 0.74, 0.9084], ["Zr", 0.9811, 0.0238, 0.7738], ["O", 0.5559, 0.1331, 0.8503], ["O", 0.8053, 0.8197, 0.7714], ["O", 0.2026, 0.8409, 0.662], ["O", 0.1769, 0.1699, 0.9097], ["O", 0.0159, 0.464, 0.7706], ["O", 0.3258, 0.6582, 0.6642], ["Be", 0.1295, 0.4605, 0.9037], ["O", 0.9959, 0.5082, 0.6611], ["Zr", 0.5656, 0.227, 0.7412], ["O", 0.1611, 0.5748, 0.8276], ["Zr", 0.0556, 0.653, 0.7438], ["O", 0.2199, 0.7548, 0.7782], ["O", 0.8671, 0.6002, 0.8377], ["O", 0.4975, 0.3863, 0.9056], ["O", 0.317, 0.2645, 0.8546], ["O", 0.2358, 0.9625, 0.8384], ["O", 0.6635, 0.7155, 0.7166], ["Zr", 0.323, 0.8493, 0.6938], ["O", 0.3549, 0.4819, 0.7086], ["O", 0.827, 0.3371, 0.8235], ["O", 0.6425, 0.4649, 0.7964], ["O", 0.6981, 0.3453, 0.6595], ["O", 0.1629, 0.8406, 0.9596], ["Zr", 0.5806, 0.2579, 0.8864], ["O", 0.943, 0.4618, 0.717], ["Zr", 0.4855, 0.9226, 0.8612], ["Zr", 0.3431, 0.6544, 0.8035], ["O", 0.8259, 0.6504, 0.9589], ["O", 0.2938, 0.4833, 0.9007], ["O", 0.5207, 0.8531, 0.711], ["O", 0.3878, 0.2686, 0.7423], ["O", 0.0267, 0.0499, 0.8144], ["Zr", 0.0148, 0.1386, 0.6885], ["O", 0.4708, 0.9091, 0.9132], ["O", 0.0918, 0.5844, 0.9042], ["O", 0.5001, 0.0207, 0.962], ["O", 0.3311, 0.6699, 0.9568], ["O", 0.3754, 0.2056, 0.6599], ["Zr", 0.6754, 0.0401, 0.6866], ["O", 0.9918, 0.9739, 0.8699], ["O", 0.7705, 0.4593, 0.9032], ["O", 0.5034, 0.4873, 0.9579], ["O", 0.9829, 0.974, 0.6625], ["O", 0.4137, 0.8637, 0.8204], ["Be", 0.7471, 0.5342, 0.8609], ["Zr", 0.0009, 0.142, 0.9303], ["Zr", 0.775, 0.8277, 0.8803], ["O", 0.2148, 0.2, 0.7036], ["Zr", 0.9806, 0.5253, 0.8121], ["O", 0.665, 0.6059, 0.8737], ["Zr", 0.4281, 0.3412, 0.6905], ["Zr", 0.2052, 0.0718, 0.87], ["O", 0.7118, 0.1797, 0.7191], ["Zr", 0.8952, 0.277, 0.7503], ["Zr", 0.6753, 0.5719, 0.9252]]}, "definitions": "The barrier for holes is the channel's valence edge less the insulator's, and that for electrons is the insulator's conduction edge less the channel's. By our own rule, the glass's valence edge passes over one filled level for every 20 anions, which in oxides usually puts it 0.2 to 0.7 eV under the highest, and with nitrogen can put it further. Its conduction edge passes over up to as many empty levels that are spread over fewer than ten atoms.", "run_times": ["r²SCAN and HSE06 on the channel's crystal (4 atoms): 11 s on 16 vCPUs (Intel Xeon).", "melt, quench and vibrations of the glass with PET-MAD, 6 runs (104 atoms): 882 to 2,017 s each on 4 vCPUs (AMD EPYC, Intel Xeon).", "r²SCAN relaxation of the glass in the DFT code, 6 runs (104 atoms): 118 to 495 s each on 16 vCPUs (AMD EPYC, Intel Xeon).", "levels of the glass in the DFT code, once with HSE06 and twice with dielectric-dependent PBE0, 6 runs (104 atoms): 211 to 685 s each on 16 vCPUs (AMD EPYC, Intel Xeon).", "melt and quench of the insulator on the channel with PET-MAD, 10 runs (284 atoms): 765 to 1,782 s each on 16 vCPUs (AMD EPYC, Intel Xeon).", "r²SCAN relaxation of the stack in the DFT code, 10 runs (374 atoms): 392 to 800 s each on 16 vCPUs (AMD EPYC, Intel Xeon)."]}